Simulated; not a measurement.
{"formula": "Tl3Mn2ScSe6", "space_group": "C2/m", "property": "Bader charges", "method": {"name": "r²SCAN, with Bader's analysis of the density", "program": "our DFT code", "known_error": "In our tests on over 100 crystals, our DFT code's and VASP's mean charges of an element differed by 0.01 e in the median, and by about 0.3 e at most, in perchlorates, where our DFT code's match a calculation with all the electrons."}, "notes": ["A Bader charge is not an oxidation state: in a salt it's usually smaller, and in an alloy it also counts how the atoms share the space.", "Our own script averages the atoms' charges, and gives any maximum of the density on a bond between two like atoms of a non-metal or metalloid to those atoms.", "Electrons between the atoms, as in an electride, count as an atom's unless the density has a maximum there.", "The values leave out spin–orbit coupling.", "The remaining notes are on the crystal's structure and ground state.", "Without a U, r²SCAN can turn an insulating sulfide or selenide with moments into a metal, as r²SCAN did GaV₄S₈ in our tests, though most such metals had no gap in HSE06 either.", "r²SCAN can give a metal moments that are too large, or that the real one lacks, and can choose the wrong order."], "values": {"mean_charges_e": {"Tl": 0.55, "Mn": 1.2, "Sc": 1.8, "Se": -0.98}, "mean_basin_volumes_Å3": {"Tl": 28.3, "Mn": 11.9, "Sc": 10.9, "Se": 29.4}}, "structure": {"cell": {"a": 6.767, "b": 11.688, "c": 7.806, "beta": 106.51}, "sites": [["Tl", "2a", 0, 0, 0], ["Tl", "4g", 0, 0.3383, 0], ["Mn", "4h", 0, 0.1673, 0.5], ["Sc", "2d", 0, 0.5, 0.5], ["Se", "4i", 0.2192, 0, 0.688], ["Se", "8j", 0.2347, 0.3284, 0.6929]], "relaxed_in": "r²SCAN", "starting_structure": "a calculated one from the Alexandria database"}, "ground_state": {"method": "r²SCAN", "program": "our DFT code", "energy_above_hull_meV_per_atom": 31, "magnetic_order": "ferromagnetic"}, "run_times": {"this_property": ["Our DFT code, r²SCAN single point with Bader charges (12 atoms, 384 k-points, spin-polarised): 1.9 min on 16 vCPUs (Intel Xeon)."]}}